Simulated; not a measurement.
{"series": "dissociative adsorption, as the site changes (reaction: Mg(C₅H₅)₂(g) → MgC₅H₅* + C₅H₅*; crystal: InP; face: (110); cover of the other sites: none)", "what_changes": "the site", "about": "These values are gathered from the members' own records, and the series may have further members that aren't given here. A pair of members is compared in the methods that have both. The methods disagree on it if two put it in opposite orders, each by more than any stated margin, and it's otherwise too close to tell if one is within that margin. Signs are counted likewise. A percentage is null where the mean size is within the margin. Agreement between methods doesn't show that they're right.", "quantities": [{"quantity": "the adsorption energy, in eV", "methods_and_checks": ["Plane-wave PAW DFT on slabs in the DFT code, with no zero-point terms. A learned potential proposed the structures, r²SCAN+rVV10 converged them, and any other method is a single point on those. This sort of step missed our check against measurements. Against 3 measured activation energies of hydrides' and HCl's sticking on Si(001) and Ge(001), with zero-point terms added and the lowest of our mechanisms for each, r²SCAN+rVV10 was off by 0.33 eV on average (98% of their mean size), and too low in each. On the same structures the error was 0.26 eV (77%) in HSE06-D3(BJ), 0.21 eV (62%) in rev-vdW-DF2, 0.19 eV (57%) in RPBE. An apparent activation energy of sticking is only a rough measure of the saddle's energy from the gas. RPBE has no dispersion term, so can put a state that dispersion binds, as it does a large adsorbed molecule, far too high. The methods' agreement is therefore also counted without it."], "members": [{"member": "at two bonded surface atoms (bare In and bare P)", "note": "Its own record lists a doubt.", "r²SCAN+rVV10": -1.19, "HSE06-D3(BJ)": -1.47, "rev-vdW-DF2": -1.02, "RPBE": 0.19, "ωB97M-V": -1.29}, {"member": "at two top atoms that face each other across a trough (bare In and bare P)", "note": "Its own record lists a doubt. ", "r²SCAN+rVV10": -1.1, "HSE06-D3(BJ)": -1.34, "rev-vdW-DF2": -0.95, "RPBE": 0.22, "ωB97M-V": -1.16}], "agreement": {"margin": 0.03, "all methods but RPBE": {"on_each_member's_sign": {"agree": 2, "disagree": 0}, "on_each_pair's_order": {"agree": 1, "disagree": 0}}, "all methods": {"on_each_member's_sign": {"agree": 0, "disagree": 2}, "on_each_pair's_order": {"agree": 0, "disagree": 0, "too_close_to_tell": 1}}, "HSE06-D3(BJ) against r²SCAN+rVV10": {"on_each_member's_sign": {"agree": 2, "disagree": 0}, "on_each_pair's_order": {"agree": 1, "disagree": 0}, "mean_difference": -0.26, "mean_absolute_difference_as_percent_of_the_mean_size": 22.7, "mean_absolute_difference_in_changes_between_members_as_percent_of_their_mean_size": 44.4}, "rev-vdW-DF2 against r²SCAN+rVV10": {"on_each_member's_sign": {"agree": 2, "disagree": 0}, "on_each_pair's_order": {"agree": 1, "disagree": 0}, "mean_difference": 0.16, "mean_absolute_difference_as_percent_of_the_mean_size": 14.0, "mean_absolute_difference_in_changes_between_members_as_percent_of_their_mean_size": 22.2}, "ωB97M-V against r²SCAN+rVV10": {"on_each_member's_sign": {"agree": 2, "disagree": 0}, "on_each_pair's_order": {"agree": 1, "disagree": 0}, "mean_difference": -0.08, "mean_absolute_difference_as_percent_of_the_mean_size": 7.0, "mean_absolute_difference_in_changes_between_members_as_percent_of_their_mean_size": 44.4}, "RPBE against r²SCAN+rVV10": {"on_each_member's_sign": {"agree": 0, "disagree": 2}, "on_each_pair's_order": {"agree": 0, "disagree": 0, "too_close_to_tell": 1}, "mean_difference": 1.35, "mean_absolute_difference_as_percent_of_the_mean_size": 117.9, "mean_absolute_difference_in_changes_between_members_as_percent_of_their_mean_size": 66.7}}}]}